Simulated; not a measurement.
{"formula": "Ti3Ni4Al", "space_group": "P4/mmm", "property": "electric field gradients and quadrupole couplings", "method": {"name": "r²SCAN", "program": "our DFT code", "known_error": "In our tests on 74 crystals, 83 quadrupole couplings of various elements lay typically 10% from the measured ones, and within 25% four times in five, though small ones can be far off."}, "notes": ["The gradients are for atoms at rest. Vzz is the tensor's principal value of largest size. A coupling is the size of eQVzz/h, for the isotope's tabulated quadrupole moment Q (Stone, IAEA, INDC(NDS)-0833, 2021). A site's number counts its element's sites in the structure's order.", "The gradient at Ni is less sure than the known error says. In our repeats of gradients over 0.3 × 10²¹ V/m² that passed our other checks, our DFT code's and VASP's sizes differed by over a quarter at 17 of 48 sites of Ni and 12 of 44 of Ir, against 4% of all others."], "caution": "Some of these results are doubtful; see the notes after them.", "values": {"sites": {"Ti1": {"Vzz_1e21_V_per_m2": -0.21, "asymmetry": 0.0, "isotope": "49Ti", "quadrupole_coupling_size_MHz": 1.24, "highest_NQR_line_MHz": 0.265}, "Ti2": {"Vzz_1e21_V_per_m2": -1.83, "asymmetry": 0.0, "isotope": "49Ti", "quadrupole_coupling_size_MHz": 10.9, "highest_NQR_line_MHz": 2.35}, "Ti3": {"Vzz_1e21_V_per_m2": 2.0, "asymmetry": 0.0, "isotope": "49Ti", "quadrupole_coupling_size_MHz": 11.9, "highest_NQR_line_MHz": 2.55}, "Ni": {"Vzz_1e21_V_per_m2": -1.3, "asymmetry": 0.74, "isotope": "61Ni", "quadrupole_coupling_size_MHz": 5.1, "highest_NQR_line_MHz": 2.77}, "Al": {"Vzz_1e21_V_per_m2": 0.23, "asymmetry": 0.0, "Vzz_axis": "along c", "isotope": "27Al", "quadrupole_coupling_size_MHz": 0.826, "highest_NQR_line_MHz": 0.248}}}, "structure": {"cell": {"a": 4.203, "c": 5.885}, "sites": [["Ti", "1a", 0, 0, 0], ["Ti", "1b", 0, 0, 0.5], ["Ti", "1c", 0.5, 0.5, 0], ["Ni", "4i", 0, 0.5, 0.2473], ["Al", "1d", 0.5, 0.5, 0.5]], "relaxed_in": "r²SCAN", "starting_structure": "a calculated one from the Alexandria database"}, "ground_state": {"method": "r²SCAN", "program": "our DFT code", "energy_above_hull_meV_per_atom": 70, "magnetic_order": "none"}, "notes_on_the_results": {"notes": ["By Löwdin's projections, Al's p orbital along the axis of Vzz holds 0.94 electrons, and the two across it 0.97 each on average. These counts move charge from anions to cations, so they compare only between sites with like neighbours, and to about 0.03 electron. In our tests an imbalance of under 0.2 electron followed the gradient poorly.", "At Ti1, Ti2, Ti3 and Ni, a coarser mesh of k-points may change the gradient by up to a quarter, or by 0.04 × 10²¹ V/m² where it is small.", "The remaining notes are on the crystal's structure and ground state.", "Started from a learned potential's guess instead, DFT relaxes the crystal into another form, with space group P4/mmm and 12.94 Å³ per atom, which is 15 meV per atom lower, and which the energy above the hull doesn't count."]}, "run_times": {"this_property": ["Our DFT code, r²SCAN single point with electric field gradients (8 atoms, 3,872 k-points): 23 s on 16 vCPUs (Intel Xeon).", "Our DFT code, r²SCAN single point with electric field gradients (8 atoms, 1,792 k-points): 70 s on 4 vCPUs (Intel Xeon).", "Our DFT code, r²SCAN single point (8 atoms, 864 k-points): 34 s on 4 vCPUs (Intel Xeon).", "Together these used 13 vCPU-minutes."]}}